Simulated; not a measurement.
{"formula": "Hf3ZrO8", "space_group": "I-42m", "property": "core-level binding energy in X-ray photoemission", "of": {"line": "O 1s"}, "method": {"name": "HSE06 without the valence electrons' spin–orbit coupling, with a core electron taken out of one atom in a supercell of 96 atoms, and the valence electrons relaxed (ΔSCF)", "program": "our DFT code", "known_error": "In our tests without moments, this calculation in HSE06 missed 25 measured lines of B to Ti by 0.45 eV on average, mostly on the low side."}, "notes": ["The hole leaves the supercell charged. Our DFT code adds 0.42 eV for its periodic images, with the electrons' permittivity of 4.5 to 5.0 that it gives in r²SCAN.", "Counted from the valence band's top, an energy tells as much of that top as of the atom's charge, and a spectrum that is counted from the Fermi level would lie higher.", "The sites of O are numbered as the structure lists them, and a value without a site is the mean over its atoms.", "The energies are the calculation's own, with no measured line to set their scale. In the supercell, our DFT code's search for a lower state of the electrons was off. Satellites, vibrations and surfaces are left out.", "The remaining notes are on the crystal's structure and ground state.", "The gap in r²SCAN is typically 20 to 30% too narrow, by our tests."], "values": {"binding_energy_from_the_valence_band_top_eV": 526.36, "binding_energy_from_the_valence_band_top_by_site_eV": {"O1": 526.35, "O2": 526.36}, "counted_from": "the valence band's top"}, "structure": {"cell": {"a": 5.067, "c": 10.419}, "sites": [["Hf", "2a", 0, 0, 0], ["Hf", "4d", 0, 0.5, 0.25], ["Zr", "2b", 0, 0, 0.5], ["O", "8i", 0.2487, 0.2487, 0.0985], ["O", "8i", 0.2498, 0.2498, 0.3478]], "relaxed_in": "r²SCAN", "starting_structure": "an ordered model of a disordered alloy, made by putting other elements into a structure from the Materials Project or the Crystallography Open Database and relaxing it with the learned potential PET-OMat"}, "ground_state": {"method": "r²SCAN", "program": "our DFT code", "energy_above_hull_meV_per_atom": 43, "magnetic_order": "none"}, "repeats": [{"of": "a core-hole calculation", "report": ["By VASP in HSE06, with a hole in the same supercell, the binding energies of O 1s are O1 526.34 eV and O2 526.34 eV. VASP gives no absolute energies, so one constant is added to its own, which makes the codes agree for a small cell of MgO. That constant, and any corrections for the k-points and the hole's images, aren't checked."], "run_times": {"this_calculation": ["Our DFT code, HSE06 ΔSCF core-level binding energy from a ground state and a spin-polarised core-hole run (16 atoms, 16 k-points): 17 s on 16 vCPUs (AMD EPYC)."]}}], "notes_on_the_results": {"notes": ["The same calculation in plain r²SCAN gives a mean of 527.73 eV. Part of that difference is the core's own, and alike in all of the element's crystals."]}, "run_times": {"this_property": ["Our DFT code, HSE06 single point (12 atoms, 72 k-points): 26 s on 16 vCPUs (AMD EPYC).", "Our DFT code, r²SCAN DFPT permittivity and Born charges with their ground state (12 atoms, 75 k-points, further k-points of its own for the field's response): 18 s on 4 vCPUs (AMD EPYC).", "pydefect, image-charge correction: 2 s on 4 vCPUs (Intel Xeon).", "Our DFT code, HSE06 ΔSCF core-level binding energy from a ground state and a spin-polarised core-hole run, 2 runs (96 atoms, 9 k-points): 72 to 80 min each on 32 vCPUs (AMD EPYC).", "Our DFT code, r²SCAN single point (12 atoms, 72 k-points): 10 s on 4 vCPUs (AMD EPYC).", "Our DFT code, r²SCAN ΔSCF core-level binding energy from a ground state and a spin-polarised core-hole run, 2 runs (96 atoms, 9 k-points): 3.2 to 3.9 min each on 16 vCPUs (AMD EPYC).", "Together these used 83 vCPU-hours."]}}